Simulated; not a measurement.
{"property": "binding of a point defect to a dislocation", "host": "InP", "host_structure": "zinc-blende", "dislocation": "90° Shockley partial", "burgers_vector": "1/6⟨112⟩, 2.41 Å long", "line": "⟨110⟩", "glide_plane": "{111}", "core": "In core", "form": "glide set, with the double-period reconstruction", "defect": "interstitial Li", "series": ["Interstitials at the 90° Shockley partial (In core; double period) in InP, by defect", "Interstitial Li at the dislocations of InP, by dislocation"], "definition": "The defect's energy in the perfect crystal less that at its best place found at the core, each over the same cell without it, so that a positive value means attraction. The defect is defined by the atoms added and removed, and may take any shape. The main value has the Fermi level 64% of the way up each method's own gap, which is about as near to the middle as the clean cores stay neutral in HSE06, and on each side the charge that HSE06 makes stable there, among those found. The cores' own bands keep their filling.", "cell": "A periodic cell of 576 atoms, 16.7 Å long along the line, has two straight dislocations of opposite sign, joined by a ribbon of intrinsic stacking fault. Each lies 20 Å from the nearest other, and the cell was strained to cancel its mean stress, except along the line. The two cores are chemically unlike, and can carry opposite charges, which shifts each one's electrostatic potential. One dislocation takes the defect.", "method": "Plane-wave PAW DFT in our DFT code, at 0 K, with no vibrations or spin–orbit coupling. Every run has a cutoff of 330 eV (the middle of its fade, and below the program's default for many elements) and Gaussian smearing of 0.01 eV. r²SCAN relaxed the structures, at its own lattice. The values in HSE06 and a dielectric-dependent r²SCAN hybrid (10.3% exact exchange, which is 1/ε∞ in r²SCAN) are single points on those. Each supercell's energy follows our DFT code's search for lower electronic states, magnetic ones included. The reference is a perfect supercell of 576 atoms with the same length along the line. Forces are under 0.02 eV/Å, at the k-point (¼, ¼, ¼). Charged cells have Kumagai and Oba's correction, with r²SCAN's static permittivity (a mean of 12.7), and the two cells are aligned by the potential at the atoms farthest from the cores. A charge counts only where our own test finds its carriers bound to the defect, and not spread through the cell or along a core. A carrier that only a hybrid's own relaxation would trap is missed.", "search": "At the core the learned potential PET-MAD made 96 relaxations, from unlike hollows and other places and from random leaps. At each charge of the main search another learned potential relaxed 76 starts. In 128 more in all, the interstitial had changed places with a near atom. DFT relaxed 21 structures: the lowest of those, and at other charges its own lowest and some with a bond opened. The perfect crystal was searched likewise, with 5 in DFT.", "known_errors": "This kind of calculation missed its small check against measurements. In Si, r²SCAN binds neutral O 44% and neutral B 90% more strongly than measured, and neutral Au 53% more weakly, though measurements average over sites. A weaker check of sites, mostly against images of nitride alloys, passed with 9 of 10: in eight cases in GaN, AlN and diamond (four from one experiment) r²SCAN puts the solute on the observed side of the core, as its size alone would, and in GaN it picks the dislocation that gathers more Al, but not the one that gathers more Mg. Binding energies in other hosts, and the charge levels, are unchecked. In 15 repeats, a cell with 1.8 times the atoms changed r²SCAN's binding by 0.025 eV (3%) on average, and by up to 0.08 eV (20%) for a charged dopant in GaAs. In 5, a longer line changed it by 0.016 eV (1%) on average. In 29 random cases, two searches from different seeds, one twice as wide and neither with exchanges of atoms, gave main values within 0.05 eV in 25. For a vacancy and an interstitial in SiC they differed by 0.6 and 0.7 eV (19 and 66%). In 6 cases the energy at some charge differed by over 0.1 eV, so the other charges and the levels are less sure. On 67 bindings in 14 semiconductors, r²SCAN in VASP differed by 0.024 eV (2%) on average, and at most by 0.18 eV (43%), for Cu in InP. That leaves out five in which VASP ended in another spin state, and those in which it gave no value. In 58 tests of r²SCAN, PBEsol and RPBE on small cells, these settings gave forces within 0.5% of those at 600 eV with the default cores.", "doubts": ["A charged defect's binding here includes the electrostatic potential of a charged line, which depends on the distance to the other core, and in a real crystal on its screening."], "charge": {"at_the_core": 1, "in_the_perfect_crystal": 1}, "binding_energy_eV": {"r²SCAN": 0.35, "HSE06": 0.37, "dielectric-dependent r²SCAN hybrid": 0.36}, "agreement": "All find attraction. They span 0.02 eV, or 6% of their mean size.", "by_charge": {"+3": {"r²SCAN at the core": "4 P + 4 In at 2.56–3.12 Å, 0.0 μB, but not stable while the clean core is neutral, so the core itself may hold these carriers", "r²SCAN in the perfect crystal": "not calculated"}, "+2": {"r²SCAN at the core": "4 P + 6 In at 2.49–3.11 Å, 1.0 μB, but not stable while the clean core is neutral, so the core itself may hold these carriers", "r²SCAN in the perfect crystal": "not calculated"}, "+1": {"r²SCAN at the core": "4 P + 5 In at 2.49–3.10 Å, 0.0 μB", "r²SCAN in the perfect crystal": "4 P + 6 In at 2.54–3.05 Å, 0.0 μB", "binding_eV": {"r²SCAN": 0.35, "HSE06": 0.37}}, "0": {"r²SCAN at the core": "leaves electrons in a band", "r²SCAN in the perfect crystal": "leaves electrons in a band"}, "−1": {"r²SCAN at the core": "leaves electrons in a band", "r²SCAN in the perfect crystal": "leaves electrons in a band"}}, "charge_levels": {"about": "Transitions between the charges that count, in eV above the perfect crystal's valence edge, so with no shallow, hydrogen-like ones. HSE06 has only the charges that r²SCAN makes stable in or near its gap, at the core or in the crystal. The core's are given only within the window in which the clean core stays neutral, as judged by the clean array's bands and by opening a bond to trap two carriers.", "r²SCAN": {"crystal's_gap": 1.03, "in_the_perfect_crystal": "none found", "window": [0.54, 1.03], "at_the_core": "none found", "binding_eV_with_the_Fermi_level_at_the_window's_ends": [0.35, 0.35]}, "HSE06": {"crystal's_gap": 1.36, "in_the_perfect_crystal": "none found", "window": [0.82, 1.35], "at_the_core": "none found", "binding_eV_with_the_Fermi_level_at_the_window's_ends": [0.37, 0.37]}}, "by_place": {"about": "r²SCAN's binding at each unlike place that it relaxed, with the charge +1 there and in the perfect crystal.", "columns": ["x from the core's middle (Å)", "y", "the clean site's volume (% over the crystal's)", "nearest atoms", "binding (eV)"], "rows": [[0.8, 2.6, -0.1, "4 P + 5 In at 2.49–3.10 Å", 0.35], [-2.6, 2.4, 0.7, "4 P + 4 In at 2.56–3.12 Å", 0.33], [1.2, -0.6, 2.7, "4 P + 5 In at 2.69–3.24 Å", 0.31], [5.1, -0.8, 1.3, "4 P + 2 In at 2.44–3.03 Å", 0.21], [-1.5, -4.2, 4.5, "4 P + 6 In at 2.53–3.16 Å", 0.08]]}, "structures_in_r²SCAN": {"about": "Of the main states. Atoms are given in Å from the guest, with z along the line, and at the core y normal to {111}. The crystal's nearest neighbours are 2.56 Å apart. An interstitial's clean site is the six nearest atoms of the clean cell. A Löwdin charge depends on its basis, and suits only a comparison of the two places.", "clean_core": {"period_ang": 8.35, "in_8.35_ang_of_line": {"rings_of_3_4_5_or_7_atoms": {"5": 4, "7": 8}, "atoms_without_their_four_usual_neighbours": {"In bonded to 1 In and 3 P": 4}}, "shortest_and_longest_bonds_ang": {"In–P": [2.5, 2.69], "In–In": [2.79, 2.79]}, "least_and_greatest_bond_angle_deg": [94, 139]}, "at_the_core": {"ang_from_the_core's_middle": 2.7, "side": "the extra half-plane's (compressed)", "clean_site's_Voronoi_volume_percent_over_the_crystal's": -0.1, "electron's_potential_energy_at_the_clean_site_over_the_far_atoms'_eV": 0.45, "nearest_atoms": "4 P + 5 In at 2.49–3.10 Å", "host_atoms_that_moved_over_0.3_bonds": 0, "Lowdin_charge_e": 0.75, "moment_added_to_the_cell_muB": 0.0, "charge_correction_eV": 0.06, "atoms": ["Li 0.00 0.00 0.00", "P -1.07 0.91 -2.05", "P -1.09 0.87 2.09", "P 2.41 0.80 0.06", "P -0.16 -2.53 -0.20", "In -1.74 -1.64 1.65", "In 2.31 -1.83 0.13", "In -2.32 1.85 0.05", "In 1.32 1.84 -2.06", "In 1.33 1.73 2.20", "In -0.43 -1.56 -2.66", "In -4.18 -1.58 0.32"]}, "in_the_perfect_crystal": {"nearest_atoms": "4 P + 6 In at 2.54–3.05 Å", "host_atoms_that_moved_over_0.3_bonds": 0, "Lowdin_charge_e": 0.75, "moment_added_to_the_cell_muB": 0.0, "charge_correction_eV": 0.06, "atoms": ["Li 0.00 0.00 0.00", "P -1.20 0.84 2.07", "P -1.19 0.84 -2.08", "P 2.40 0.84 0.00", "P 0.00 -2.54 -0.01", "In 1.24 1.75 2.15", "In -2.48 1.75 0.00", "In -1.24 -1.76 2.14", "In 1.24 1.75 -2.15", "In -1.24 -1.76 -2.15", "In 2.49 -1.76 0.00"]}}, "run_times": ["r²SCAN relaxation of the host alone in the dipole's cell, with a search for lower electronic states, in our DFT code (576 atoms): 53 s on one H100.", "a search of a defect's sites and shapes, with the learned potential PET-MAD, 2 runs (576 atoms): 186 to 345 s each on 16 vCPUs (AMD EPYC).", "r²SCAN relaxation of the defect in the dipole's cell, with a search for lower electronic states, in our DFT code, 21 runs (577 atoms): 49 to 179 s each on one H100.", "relaxations with a learned potential, and not DFT, 12 runs (577 atoms): 6 to 22 s each on one shared H100.", "r²SCAN relaxation of the host after the guest has left, in the dipole's cell, with a search for lower electronic states, in our DFT code (576 atoms): 71 s on one H100.", "HSE06 single point of the defect in the dipole's cell, with a search for lower electronic states, in our DFT code, 3 runs (577 atoms): 118 to 124 s each on one H100.", "HSE06 single point of the host alone in the dipole's cell, with a search for lower electronic states, in our DFT code (576 atoms): 114 s on one H100.", "r²SCAN relaxation of carriers that the clean core traps, in the dipole's cell, with a search for lower electronic states, in our DFT code (576 atoms): 54 s on one H100.", "HSE06 single point of carriers that the clean core traps, in the dipole's cell, with a search for lower electronic states, in our DFT code (576 atoms): 113 s on one H200.", "r²SCAN relaxation of carriers that the clean core traps, in the dipole's cell, with a search for lower electronic states, in our DFT code (576 atoms): 85 s on one H200.", "dielectric-dependent r²SCAN hybrid single point of the defect in the dipole's cell, with a search for lower electronic states, in our DFT code (577 atoms): 156 s on one H100.", "dielectric-dependent r²SCAN hybrid single point of the host alone in the dipole's cell, with a search for lower electronic states, in our DFT code (576 atoms): 139 s on one H200.", "r²SCAN relaxation of the host alone in the perfect supercell, with a search for lower electronic states, in our DFT code (576 atoms): 46 s on one H100.", "r²SCAN relaxation of the defect in the perfect supercell, with a search for lower electronic states, in our DFT code, 5 runs (577 atoms): 48 to 64 s each on one H200.", "HSE06 single point of the defect in the perfect supercell, with a search for lower electronic states, in our DFT code (577 atoms): 107 s on one H200.", "HSE06 single point of the host alone in the perfect supercell, with a search for lower electronic states, in our DFT code (576 atoms): 111 s on one H200.", "dielectric-dependent r²SCAN hybrid single point of the defect in the perfect supercell, with a search for lower electronic states, in our DFT code (577 atoms): 148 s on one H200.", "dielectric-dependent r²SCAN hybrid single point of the host alone in the perfect supercell, with a search for lower electronic states, in our DFT code (576 atoms): 148 s on one H200."]}